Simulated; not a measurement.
{"material": "amorphous La₅₅Si₃₆Ti₉ oxide", "family": "silicate, aluminate and oxynitride glasses", "design": {"Al": 0, "Mg": 0, "Sr": 0, "La": 55, "Y": 0, "Sc": 0, "Ta": 0, "Ti": 9, "nitrogen": 0}, "nominal_atomic_percent": {"La": 20.18, "Si": 13.21, "Ti": 3.3, "O": 63.3}, "method": "A learned potential (a NEP fitted to r²SCAN) cooled 16 melts of about 400 atoms from 3524 K at 7 K/ps in LAMMPS. Anions were kept from pairing in the melts, and any percentage of N in the name is of the anions. The densities and neighbours are the potential's, at 300 K, over the 16 that stayed amorphous. The mean coordination counts the anions around a cation, which lie within 3.2 Å of La, 2.1 Å of Si and 2.55 Å of Ti. The neighbours are counted in the same way. The rest are means over small cells, which the potential quenched faster. r²SCAN in the DFT code relaxed the atoms without spin, in a cell whose volume the potential had set, and HSE06 was run on the result. A gap lies between a cell's highest filled and lowest empty levels at Γ, so tail and defect states count. The formation energy is from the elements' crystals and O₂ and N₂ molecules, with no correction. The quench is many orders of magnitude faster than any real melt's, and the glass has no hydrogen or pores, so a deposited film may be denser or lighter. This composition may crystallise or unmix when it is really melted.", "check_against_measurements": {"summary": "This method's density was compared with 56 measurements on bulk silicate, aluminate and oxynitride glasses, of which 23 were new after the potential's last refit. It was 4% low on average and 11% low at worst, in the only glass with Ta, and a change between two glasses was off by 3.7% (root mean square). Only one glass had Ti, and every one with nitrogen also had Mg, Sr, Sc, Y or La. The number density is the same quantity over the known mean mass, so it has the same errors. No deposited film was compared, and nor was any gap, formation energy or coordination number.", "properties": {"density": {"bar": "met", "least_change_taken_as_resolved": "8%"}, "number density": {"bar": "met", "least_change_taken_as_resolved": "8%"}}}, "density_g_per_cm3": {"mean": 4.886, "standard_error": 0.011}, "atoms_per_nm3": {"mean": 67.719, "standard_error": 0.166}, "mean_coordination": {"mean": 6.013, "standard_error": 0.016}, "formation_energy_ev_per_atom": {"mean": -3.438, "standard_error": 0.01}, "r2scan_gap_ev": {"mean": 3.814, "standard_error": 0.124}, "hse06_gap_ev": {"mean": 5.119, "standard_error": 0.119}, "each_glass_density_g_per_cm3": [4.901, 4.83, 4.915, 4.775, 4.879, 4.899, 4.929, 4.92, 4.859, 4.846, 4.931, 4.86, 4.964, 4.878, 4.881, 4.901], "neighbours": {"La": {"O": {"number": 7.469, "distance_angstrom": 2.574}}, "Si": {"O": {"number": 4.002, "distance_angstrom": 1.64}}, "Ti": {"O": {"number": 5.166, "distance_angstrom": 1.949}}}, "small_cells": {"asked": 6, "relaxed": 6, "with_hse06": 6, "whose_relaxation_ended_early": 0, "with_crystalline_order": 0}, "run_times": ["a learned potential's quench at 7 K/ps in LAMMPS, 4 melts to a run, 4 runs (398 to 403 atoms): 4,242 to 4,432 s each on 4 vCPUs (AMD EPYC).", "a learned potential's quench of 6 small cells in LAMMPS (79 atoms): 275 s on 4 vCPUs (AMD EPYC).", "r²SCAN relaxation, 6 runs (79 to 82 atoms): 50 to 158 s each on 16 vCPUs (AMD EPYC, Intel Xeon).", "r²SCAN single point, 6 runs (79 to 82 atoms): 7 to 11 s each on 16 vCPUs (AMD EPYC, Intel Xeon).", "HSE06 single point, 6 runs (79 to 82 atoms): 23 to 36 s each on 16 vCPUs (AMD EPYC)."]}